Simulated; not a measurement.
{"material": "amorphous Ta₅₄Nb₂₁Zr₁₅Hf₁₀ oxide", "nominal_atomic_percent": {"Hf": 2.96, "Nb": 6.22, "O": 70.37, "Ta": 16.0, "Zr": 4.44}, "how_its_cells_were_made": "The learned potential PET-MAD-S 1.6 cooled 6 melts of about 99 atoms (starting temperature 3800 to 4400 K) at 84 to 96 K/ps, with its pressure corrected to DFT's, to 45% of their starting temperature, and then to 300 K in a few ps. VASP, in r²SCAN+rVV10 without spin, then relaxed each glass's atoms and volume at 0 K. Springs kept the hot anions from pairing. So fast a quench leaves more disorder than a real glass has, and the composition may really crystallise or unmix.", "cell": "Number 2 of 6. One cell's values scatter about the glass's.", "atoms_in_the_cell": {"Hf": 3, "Nb": 6, "O": 71, "Ta": 16, "Zr": 5}, "structure": {"method": "A learned potential's quench, last relaxed in r²SCAN+rVV10 by our DFT code.", "cubic_cell_side_angstrom": 11.07, "positions_angstrom": {"Hf": [[5.95, 2.4, 10.89], [1.76, 10.69, 4.98], [6.58, 2.45, 2.88]], "Nb": [[9.46, 4.12, 6.74], [9.44, 8.04, 9.65], [1.95, 4.13, 7.15], [4.25, 0.2, 7.12], [5.72, 8.07, 7.03], [1.52, 5.97, 2.2]], "O": [[1.62, 7.92, 7.31], [10.99, 10.53, 1.2], [4.8, 7.06, 8.76], [6.63, 6.62, 6.47], [6.76, 6.73, 1.02], [9.38, 6.54, 10.78], [8.63, 4.54, 1.09], [0.33, 7.18, 5.15], [2.24, 3.1, 5.54], [10.53, 3.48, 10.34], [8.33, 10.78, 8.09], [10.69, 5.74, 2.31], [9.82, 2.11, 7.76], [4.59, 2.77, 3.67], [8.77, 8.55, 4.76], [9.47, 7.49, 7.87], [0.29, 0.92, 5.67], [6.06, 3.92, 1.38], [8.65, 0.19, 5.46], [1.94, 6.0, 0.31], [8.91, 10.55, 2.79], [6.46, 9.35, 5.72], [1.5, 4.11, 3.27], [4.05, 10.17, 2.09], [5.79, 8.92, 10.86], [1.42, 2.71, 8.44], [7.81, 1.7, 1.47], [0.17, 0.1, 8.46], [0.02, 8.73, 9.77], [2.64, 8.28, 9.82], [9.56, 0.92, 10.66], [10.5, 9.5, 6.64], [2.51, 6.37, 3.81], [0.19, 9.87, 4.02], [4.65, 5.94, 10.92], [6.64, 9.08, 2.91], [10.23, 3.26, 5.24], [3.21, 10.99, 9.11], [2.4, 10.47, 6.91], [5.96, 1.15, 6.81], [1.27, 1.36, 10.59], [5.08, 4.12, 5.96], [7.52, 3.49, 4.19], [5.32, 5.51, 3.77], [0.36, 4.83, 6.91], [4.36, 7.41, 2.0], [5.19, 1.46, 1.54], [7.79, 2.97, 10.13], [6.3, 0.6, 10.07], [8.41, 9.43, 10.46], [7.55, 3.72, 6.79], [9.34, 8.09, 1.86], [3.47, 4.89, 2.06], [9.48, 4.83, 8.45], [9.05, 5.77, 5.83], [2.51, 8.89, 4.58], [7.91, 6.1, 3.44], [7.24, 5.57, 9.66], [10.49, 1.99, 2.52], [2.61, 5.2, 8.67], [4.11, 7.87, 6.25], [7.1, 8.16, 8.75], [2.89, 5.51, 6.06], [5.63, 3.38, 9.0], [3.9, 2.55, 10.6], [3.95, 0.18, 5.23], [1.09, 7.87, 2.11], [5.4, 9.94, 8.04], [3.79, 2.01, 7.68], [2.1, 1.03, 3.54], [6.36, 0.58, 3.81]], "Ta": [[5.81, 2.98, 7.24], [7.51, 10.15, 4.34], [3.07, 6.49, 9.91], [6.21, 6.98, 10.12], [5.19, 5.58, 1.86], [2.27, 7.37, 5.59], [10.75, 1.78, 9.54], [8.87, 6.24, 1.89], [8.84, 4.44, 10.26], [9.95, 0.26, 6.84], [5.31, 8.92, 1.65], [9.84, 7.7, 5.99], [9.48, 0.8, 1.54], [2.76, 1.7, 9.5], [7.05, 10.19, 9.28], [10.8, 9.16, 2.39]], "Zr": [[3.44, 4.41, 4.28], [0.59, 2.53, 4.08], [1.55, 9.48, 8.57], [6.98, 5.18, 5.03], [4.14, 0.83, 3.17]]}}, "density": {"method": "The volume that VASP's r²SCAN+rVV10 gave after the learned potential's quench.", "known_error": "It was 4% from the measured density (root mean square) in 45 oxide glasses and dense films.", "g_per_cm3": 6.83}, "thermal_conductivity": {"method": "Calculated by the harmonic theory of Allen and Feldman, in r²SCAN+rVV10 without spin, by our plane-wave PAW DFT code. That relaxed the cell's atoms again at its volume, to 0.003 eV/Å, and found its force constants by perturbation theory, at 500 eV and Γ. They were interpolated to 4×4×4 wavevectors, with the long-ranged forces of the Born charges. A mode's diffusivity sums its couplings to the others by the heat flux, and we gave that sum's delta function a Gaussian's standard deviation of 1.1 meV, which is four spacings of the lower half of the modes. The modes have Bose–Einstein statistics, and the structure is frozen at every temperature. Anharmonicity, the long free paths of sound waves, any electrons' heat and a film's interfaces are left out.", "known_error": "It usually reads low, and it failed its check on films. For about 55 bulk oxide glasses at room temperature, it gave a median 0.8 of the measured value, and 0.65 to 1.1 for eight in ten. About a quarter of those were measured as diffusivities, which we multiplied by our own heat capacities. For 19 oxide and nitride films the median was 0.8 too, but that range was 0.5 to 1.6, and it predicted the changes between one laboratory's films no better than assuming none. In–Zn and In–Ga–Zn oxides read 0.45 to 0.75, and no oxide of Hf or Zr could be checked. Other temperatures are nearly unchecked, and the cold values can be much lower still, as Si₃N₄'s was at 100 K.", "at_300_k_w_per_m_k": 0.736, "along_x_y_and_z_at_300_k_w_per_m_k": [0.775, 0.721, 0.712], "by_temperature_w_per_m_k": {"100 K": 0.383, "150 K": 0.517, "200 K": 0.613, "250 K": 0.683, "300 K": 0.736, "400 K": 0.805, "500 K": 0.846, "600 K": 0.872}}, "dielectric_response": {"method": "Perturbation theory in r²SCAN+rVV10 by our DFT code, on a shifted 2×2×2 mesh, with the ions' part from the harmonic modes at Γ. One soft mode can dominate that part in a cell.", "known_error": "These weren't themselves checked against measurements. In 356 oxide cells both constants were a median 2% above those of a method in VASP, whose static constant erred by about 25% against measured oxides. That one was 1.6 to 1.8 times too high for five of nine films with much La or Zr, and only 0.4 to 0.6 of the four highest measured constants, those of Nb₂O₅, SrTa₂O₆, LaLuO₃ and a bismuth borate.", "electronic_dielectric_constant": 4.48, "static_dielectric_constant": 33.0, "mean_born_charges_e": {"Hf": 5.51, "Nb": 6.15, "O": -2.51, "Ta": 6.04, "Zr": 5.69}}, "run_times": ["r²SCAN+rVV10 relaxation, perturbation theory with a field and Allen–Feldman sums in our DFT code (101 atoms): 594 s on 16 vCPUs (AMD EPYC)."]}